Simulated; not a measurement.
{"formula": "Eu3S4", "space_group": "I-43d", "property": "Mössbauer parameters", "of": {"nucleus": "151Eu"}, "method": {"name": "r²SCAN", "program": "dft", "known_error": "In our tests its isomer shifts missed 26 measured ones by 1.3 mm/s on average, of a range of 14."}, "notes": ["The parameters are for atoms at rest. Velocities are for the γ ray of 21.54 keV. The coupling is eQVzz, for the ground level's tabulated quadrupole moment Q of +903 mb (Stone, IAEA, INDC(NDS)-0833, 2021).", "The isomer shift is against EuF₃, from the density at the nucleus by a straight line that is fitted to the measured shifts of 26 sites. It spreads the shifts of Eu(II) about half as widely again as they are measured. For Eu(III) it has held only in oxides and a fluoride. Beside Cl and Br, r²SCAN left that ion partly divalent, and its shift 4 mm/s too low. We haven't compared this nucleus's calculated couplings with measured ones.", "Spin–orbit coupling is left out, which can move the gradients at and beside Eu. In our tests it moved some heavy elements' by next to nothing, and Bi's in Bi₂Se₃ by over half.", "The gradients are those of the magnetic state, whose order, uneven filling of the orbitals or slight distortion can give a site a gradient or an asymmetry that the structure's symmetry forbids.", "In a metal, Eu that is really trivalent or of intermediate valence can come out too nearly divalent, with a shift that is several mm/s too low.", "The remaining notes are on the crystal's structure and ground state.", "r²SCAN can make the volume of a compound of divalent Eu 5% too small.", "r²SCAN can choose the wrong magnetic order in a metal."], "caution": "The crystal's structure or ground state is in some doubt; see the notes after the results.", "structure": {"cell": {"a": 8.576}, "sites": [["Eu", "12a", 0.375, 0, 0.25], ["S", "16c", 0.0724, 0.0724, 0.0724]], "relaxed_in": "r²SCAN", "starting_structure": "a measured one from the Crystallography Open Database"}, "values": {"sites": {"Eu": {"isomer_shift_mm_per_s": -5.7, "quadrupole_coupling_mm_per_s": null}}}, "ground_state": {"method": "r²SCAN", "program": "dft", "energy_above_hull_meV_per_atom": 0, "magnetic_order": "ferromagnetic"}, "notes_on_the_results": {"notes": ["At Eu the calculation gives a quadrupole coupling eQVzz of +10.15 mm/s, from Vzz = +8.07 along ⟨100⟩ and η = 0, with Vzz in 10²¹ V/m².", "No quadrupole coupling is given as a value, since the f shell isn't half full, and this calculation can't be relied on for which of its orbitals are filled.", "No hyperfine field is given, since in our tests at Eu and Gd its contact part was 3 to 8 times the whole measured field.", "The remaining notes are on the crystal's structure and ground state.", "Learned potentials relaxed some other structures of this formula and put them higher, and DFT didn't calculate them, so one may still be lower.", "r²SCAN puts europium's filled 4f states too high, which often closes a gap, and then makes its magnetic order unreliable. In that functional the crystal's electrons nearly fill whole bands, so the real one may well be a semiconductor."]}, "run_times": {"this_property": ["r²SCAN single point with electric field gradients, 2 runs (14 atoms, spin-polarised): 40 s (7×7×7 k-mesh) and 86 s (9×9×9 k-mesh) on 16 vCPUs (AMD EPYC)."]}}